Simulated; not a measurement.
{"property": "migration barrier of a dopant or an impurity", "host": "ZnSe", "host_structure": "zinc-blende", "guest": "W", "defect": "interstitial W", "charge": 3, "unpaired_electrons": 3, "choice_of_charge": "A rough first look in r²SCAN tried the charges +4, +3, +2, +1 and 0. This one was taken as the lowest of those over part of the gap. It needn't be the stable one at a given Fermi level.", "definition": "The highest point of the lowest path that was found on which the guest can travel without end in at least one direction, counted from the defect's lowest form (a form is a relaxed local minimum), at a fixed charge and spin. As for diffusion in equilibrium, the path needn't pass through that form, though a guest that starts there has to get out of it first. The guest may take a host atom's site while that atom stays beside it (within 3.3 Å for the lowest form, unless the path has a lower one, and about 4.7 Å on the way, or 0.3 Å more in the larger cell). It leaves out the energy to form the defect, and any trapping at others.", "method": "Plane-wave PAW DFT in our DFT code, on the host's r²SCAN lattice, with the supercell fixed and all atoms free. Forms were relaxed from many starts and joined by climbing-image elastic bands, in r²SCAN at 420 eV, in 64 sites with 2×2×2 k-points. The search then went on from its low forms and hops in 128 sites with one mean-value k-point. In all it took 126 relaxations and 73 bands in r²SCAN. r²SCAN's barrier is from single points on the deciding structures, at 520 eV with 2×2×2 k-points. HSE06's adds to each of those the change from r²SCAN to HSE06 in the 64-site cell, where both relaxed the forms and the bands. HSE06 had no search of its own. The number of unpaired electrons was held, and a path on which it changes could be lower. A charged cell has a uniform background, and no correction, which would nearly cancel in a barrier. There is no zero-point, thermal, spin–orbit or added dispersion term.", "known_errors": "Against measured barriers of interstitials, r²SCAN missed 13 in covalent semiconductors, mostly silicon, by 0.11 eV on average (at worst 0.75 too low); 5 of H, Li and He in TiO₂, SnO₂ and In₂O₃ by 0.42 eV on average (at worst 1.15 too low); and 10 loosely measured ones, most in nitrides, by 0.43 eV on average (at worst 1.15 too low). HSE06 did about as well. None was of a halogen or in HfO₂, ZrO₂ or Al₂O₃, and a measured barrier can include trapping or be along a harder direction. The search can miss a lower form or path. A second one, with other random starts and twice the effort, moved 3 of 97 barriers by over 0.1 eV. VASP, on the same structures, came within 0.02 eV of 18 r²SCAN barriers of closed-shell defects in hosts with a gap, on average, and 0.11 at worst.", "migration_barrier_eV": {"r2SCAN": 1.39, "HSE06": 1.57}, "r2SCAN_barrier_is_for_travel": "in all three dimensions", "directions": {"about": "These are r²SCAN's as relaxed, and those by extent count from form A. Directions and planes are in the conventional cell, and stand for their equivalents, which together may span more dimensions than one path does. All but the lowest had a lighter search, and so are upper bounds.", "r2SCAN_barriers_by_extent_of_travel_eV": {"in all three dimensions": 1.43}}, "path": {"about": "Structures and energies here are r²SCAN's as relaxed, before the final single points, and energies count from form A. A letter stands for all of a form's copies by symmetry, and a hop may be taken either way. Up to five of the lowest forms are listed, with those on the path. Other atoms than those named may lie well off their sites.", "forms": {"A": {"r2SCAN_energy_eV": 0.0, "is": "W between the sites. Nearest to the guest are 6 Se at 2.74 Å and 4 Zn at 2.77 Å."}, "B": {"r2SCAN_energy_eV": 0.63, "is": "W on a site of Zn, with a displaced Zn atom 2.7 Å from it. Nearest to the guest are 4 Se at 2.47 to 2.51 Å and 1 Zn at 2.74 Å."}, "C": {"r2SCAN_energy_eV": 0.79, "is": "W on a site of Zn, with a displaced Zn atom 3.0 Å from it. Nearest to the guest are 4 Se at 2.46 to 2.53 Å and 1 Zn at 2.96 Å."}, "D": {"r2SCAN_energy_eV": 0.8, "is": "W between the sites, with a displaced Zn atom 4.2 Å from it. Nearest to the guest are 6 Se at 2.61 to 2.84 Å and 3 Zn at 2.82 to 2.86 Å."}, "E": {"r2SCAN_energy_eV": 1.04, "is": "W between the sites. Nearest to the guest are 4 Se at 2.35 to 2.56 Å and 3 Zn at 2.87 to 2.88 Å."}}, "hops": [{"hop": 1, "between": ["A", "D"], "largest_moves": "Zn by 2.3 Å", "r2SCAN_energies_along_it_eV": [0.0, 0.1, 0.43, 0.76, 0.84, 0.83, 0.8]}, {"hop": 2, "between": ["D", "C"], "largest_moves": "W by 2.2 Å", "r2SCAN_energies_along_it_eV": [0.8, 1.11, 1.43, 1.25, 0.86, 0.78, 0.8], "is_the_highest": true, "its_moments_or_occupations_change_on_the_way": true}], "a_sequence_of_hops_that_repeats": [1, 2, 2, 1], "at_the_highest_saddle": "Nearest to the guest are 3 Se at 2.45 to 2.48 Å."}, "other_spins_with_energies_over_this_lowest_form": [{"unpaired_electrons": 1, "lowest_form_eV": {"r2SCAN_in_the_smaller_cell": 0.48}, "top_of_its_path_eV": {"r2SCAN_in_the_smaller_cell": 1.87}}], "r2SCAN_as_relaxed_by_sites_in_the_supercell_eV": {"64": 1.46, "128": 1.43, "64, for the larger cell's form and saddle": 1.46}, "structures": {"about": "The cells are the host's r²SCAN ones. The atoms are those within 4.5 Å of the guest, in Å from it, as r²SCAN relaxed them. The saddle needn't lie beside the lowest form.", "space_group": "F-43m (216)", "conventional_cell_ang": [[5.666, 0.0, 0.0], [0.0, 5.666, 0.0], [0.0, 0.0, 5.666]], "supercell_ang": [[0.0, 11.332, 11.332], [11.332, 0.0, 11.332], [11.332, 11.332, 0.0]], "lowest_form": ["W 0.00 0.00 0.00", "Se 0.00 0.00 2.74", "Se 0.00 -2.74 0.00", "Se -2.74 0.00 0.00", "Se 0.00 2.74 0.00", "Se 0.00 0.00 -2.74", "Se 2.74 0.00 0.00", "Zn 1.59 -1.60 -1.60", "Zn 1.59 1.60 1.60", "Zn -1.60 1.60 -1.60", "Zn -1.60 -1.60 1.60"], "highest_saddle": ["W 0.00 0.00 0.00", "Se -0.78 -2.19 0.77", "Se 2.19 0.76 0.79", "Se -0.84 0.81 -2.19", "Zn 0.70 2.17 2.25", "Zn -2.20 -0.73 2.25", "Zn -2.35 2.32 -0.49", "Zn 0.69 -0.72 -3.35", "Se 2.11 -2.13 -2.04", "Se -0.69 3.55 0.75", "Se -0.71 0.69 3.58", "Se -3.58 0.67 0.76", "Zn 3.62 2.17 -0.76", "Zn 3.60 -0.81 2.23", "Zn 0.78 -3.61 2.22", "Zn -2.20 -3.64 -0.76", "Zn 0.81 2.34 -3.64", "Zn -2.37 -0.85 -3.65"]}, "warnings_in_any_run_including_those_set_aside": {"cutoff_below_recommended": "The cutoff of 420 eV is below the recommended 500 eV.", "changed_orbitals": "An atom's p, d or f electrons moved to other orbitals or atoms between two SCF runs.", "neb_electronic_states": "The barrier may be based on energies from two different electronic states.", "neb_end_point": "The last end point is at least 0.773 eV higher than another geometry on the same side of the energy maximum, so the barrier from this end point is underestimated."}, "run_times": ["a first look at one charge, with several r²SCAN relaxations side by side, in our DFT code (65 atoms): 3,354 s on 16 vCPUs (AMD EPYC).", "a stretch of the search, which is many r²SCAN relaxations and elastic bands, in our DFT code, 11 runs (65 to 129 atoms): 5,796 to 8,110 s each on 32 vCPUs (AMD EPYC).", "r²SCAN single point, in our DFT code, 6 runs (65 atoms): 74 to 253 s each on 16 vCPUs (AMD EPYC).", "r²SCAN single point, at the higher cutoff and on the finer mesh, in our DFT code, 3 runs (129 atoms): 401 to 472 s each on 16 vCPUs (AMD EPYC).", "relaxations in r²SCAN and then in HSE06, in our DFT code (65 atoms): 834 s on 16 vCPUs (AMD EPYC).", "elastic bands in r²SCAN and then in HSE06, with their ends' relaxations, in our DFT code, 4 runs (65 atoms): 1,530 to 3,429 s each on 32 vCPUs (AMD EPYC, Intel Xeon).", "HSE06 single point, in our DFT code (65 atoms): 774 s on 16 vCPUs (AMD EPYC)."]}